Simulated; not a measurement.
{"material": "Fm-3m ScS(100) on P6₃/mmc Ti₂InN(0001)", "family": "joints between two conductors", "design": {"substrate": "Ti2InN", "film": "ScS", "fit": 1}, "method": "One abrupt interface between two stoichiometric slabs in vacuum, at 0 K, with the film strained to the substrate. Indices are on the axes of each space group's standard setting. Each crystal was relaxed beforehand in r²SCAN+rVV10 in VASP. The learned potential PET-MAD ranked its faces and endings, and with D3 chose the arrangement, and but for magnetic metals and some other magnets set the film's thinning and inner displacements and each slab's far face, which DFT holds as they are. r²SCAN+rVV10 in our DFT code (PAW, 480 eV, dipole correction) relaxed up to 6 Å on each side of the interface, and the same atoms of each slab alone, for up to three pairs of endings. The values are those of the pair with the highest work of separation less the cost of its two cuts, which is the potential's less what the bare slabs gain in DFT.", "check_against_measurements": {"summary": "The works were compared with published values for 30 pairs. The 6 pairs of solid elements, whose values rest on estimated surface energies, were 0.27 J/m² off (root mean square), but the 24 of a metal on a carbide, nitride or boride, mostly measured as liquid drops and then raised by 28% (the median by which the solid metals' calculated surface energies exceed their liquids' measured surface tensions), were 1.3 J/m² too high on average, and their differences hardly beat predicting none (1.15 against 1.26 J/m²). The work functions of 41 faces, nearly all of elements, were 0.31 eV off, and 0.11 eV too low on average. Works between other compounds, and the distance, are unchecked. About a fifth of the library was added after this comparison: most of its magnets, ordered alloys and semimetals, every crystal of over 24 atoms, and those with Pr, Nd or a noble gas.", "properties": {"work of separation": {"bar": "missed, with an error in a change of 1.18 J/m², against a bar of 0.45 and 1.44 for predicting no change", "least_change_taken_as_resolved": "1.45 J/m²"}, "contact potential": {"bar": "missed, with an error in a change of 0.41 eV, against a bar of 0.30 and 0.82 for predicting no change", "least_change_taken_as_resolved": "0.45 eV"}}}, "warnings": ["Nothing tests how far the two crystals would react in time, or whether this interface could be grown. Other faces, endings or oxygen contents can give very different values."], "substrate": {"formula": "Ti2InN", "space_group": "P6_3/mmc", "lattice_lengths_A": [3.065, 3.065, 13.999], "face": "(0001)", "cells_in_the_ending": 1, "outer_planes_before_relaxing": "Ti, N at 1.1 Å, Ti at 2.2 Å", "on_the_relaxed_bare_face": "each element's outermost atom lies at a depth of 0.0 Å for Ti, 1.1 Å for N and 4.6 Å for In", "bare_work_function_eV": 4.87}, "film": {"formula": "ScS", "space_group": "Fm-3m", "lattice_lengths_A": [5.205, 5.205, 5.205], "face": "(100)", "cells_in_the_ending": 1, "outer_planes_before_relaxing": "ScS, ScS at 2.6 Å", "on_the_relaxed_bare_face": "each element's outermost atom lies at a depth of 0.0 Å for S and 0.3 Å for Sc", "note": "The lattice lengths are the unstrained crystal's, and the bare levels the strained film's.", "bare_work_function_eV": 2.78}, "fit": "3 cells of ScS(100) on 5 of Ti₂InN(0001), with [001] along [1-100], in 40.7 Å² and 70 atoms; the film is strained by +2.0% and −1.9% in the plane and +0.2% along its normal", "values": {"work_of_separation_J_per_m2": 2.45, "shortest_distance_across_A": 2.52, "contact_potential_eV": -2.09}, "standard_errors": {}, "definitions": {"work_of_separation_J_per_m2": "The energy to part the interface into two relaxed slabs, with the film still strained.", "shortest_distance_across_A": "The shortest distance between an atom of the substrate and one of the film.", "contact_potential_eV": "The film's work function less the substrate's, on the bare faces that join."}, "search": ["the learned potential PET-MAD, with D3's dispersion, relaxed 32 placings of 2 pairs of endings, and has a work of separation of 2.80 J/m² for this one", "Ti₂InN ends, before relaxing and in one cell of its face, in Ti, N at 1.1 Å, Ti at 2.2 Å", "ScS ends, before relaxing and in one cell of its face, in ScS, ScS at 2.6 Å"], "other_endings": ["in the same DFT with Ti₂InN ending in In, Ti at 2.4 Å, which ranks 1.19 J/m² behind: contact potential −1.11 eV and work of separation 1.27 J/m², with a bare work function of 3.89 eV for Ti₂InN and Sc–In nearest across (its joined cell's furthest atom, of Sc, moved 0.57 Å)"], "bonding": "shortest distance across 2.52 Å (S–Ti, the film's atom first); contacts within 1.17 times their covalent radii and 0.7 Å of both atoms' shortest: S–Ti 17.2 per nm² at 2.52–2.80 Å, Sc–Ti 17.2 per nm² at 2.90–3.29 Å", "structure": {"cell_A": [[0.0, 5.309, 0.0], [-7.662, -2.654, 0.0], [0.0, 0.0, 38.4]], "symbols": "In Ti N Ti In Ti N Ti In Ti N Ti In Ti N Ti In Ti N Ti In Ti N Ti In Ti N Ti In Ti N Ti In Ti N Ti In Ti N Ti Sc S Sc S Sc S Sc S Sc S Sc S Sc S Sc S Sc S Sc S Sc S Sc S Sc S Sc S Sc S", "substrate_atoms": 40, "positions_from_the_learned_potential_A": [[-6.14, 1.76, 6.99], [-4.6, 0.88, 9.44], [-6.13, -0.0, 10.55], [-6.13, 1.77, 11.66], [-4.6, 0.88, 14.01], [-6.11, 1.78, 16.36], [-6.12, -0.01, 17.44], [-4.59, 0.91, 18.56], [-3.07, 1.76, 6.99], [-1.54, 0.88, 9.44], [-3.07, -0.0, 10.55], [-3.07, 1.77, 11.66], [-1.53, 0.88, 14.01], [-3.06, 1.77, 16.38], [-3.06, 0.01, 17.49], [-1.49, 0.86, 18.64], [-4.61, -0.9, 6.99], [-3.07, 3.53, 9.44], [-4.6, 2.65, 10.55], [-4.6, -0.89, 11.66], [-3.06, 3.54, 14.01], [-4.6, -0.89, 16.38], [-4.6, 2.67, 17.48], [-3.09, 3.56, 18.58], [-0.01, 1.76, 6.99], [-6.13, -1.77, 9.44], [-0.0, 5.31, 10.55], [-0.0, 1.77, 11.66], [-6.13, -1.77, 14.01], [-7.66, -0.9, 16.35], [-7.66, 2.64, 17.4], [-6.15, -1.78, 18.64], [-1.54, 4.41, 6.99], [-0.0, 3.53, 9.44], [-1.54, 2.65, 10.55], [-1.54, 4.42, 11.66], [-0.0, 3.54, 14.01], [-1.55, 4.43, 16.36], [-1.55, 2.64, 17.44], [-0.01, 3.49, 18.48], [-7.56, 2.1, 31.1], [-7.56, -0.56, 31.41], [-7.55, -0.56, 28.72], [-7.55, 2.1, 28.64], [-7.55, 2.1, 26.1], [-7.55, -0.55, 26.1], [-7.55, -0.57, 23.36], [-7.56, 2.09, 23.57], [-7.55, 2.07, 21.09], [-7.58, -0.61, 20.54], [-5.0, -0.56, 31.1], [-5.0, 2.1, 31.41], [-5.0, 2.1, 28.72], [-5.0, -0.56, 28.64], [-5.0, -0.55, 26.1], [-5.0, 2.1, 26.1], [-5.0, 2.1, 23.39], [-5.0, -0.56, 23.57], [-5.01, -0.52, 21.1], [-4.99, 2.13, 20.73], [-2.45, 2.1, 31.1], [-2.45, -0.56, 31.41], [-2.44, -0.56, 28.72], [-2.45, 2.1, 28.64], [-2.44, 2.1, 26.1], [-2.44, -0.55, 26.1], [-2.44, -0.55, 23.39], [-2.44, 2.1, 23.58], [-2.46, 2.12, 21.11], [-2.46, -0.53, 20.74]], "relaxed_positions_A": [[-6.14, 1.76, 6.99], [-4.6, 0.88, 9.44], [-6.13, -0.0, 10.55], [-6.13, 1.77, 11.66], [-4.6, 0.88, 14.01], [-6.11, 1.77, 16.38], [-6.11, -0.01, 17.49], [-4.59, 0.91, 18.62], [-3.07, 1.76, 6.99], [-1.54, 0.88, 9.44], [-3.07, -0.0, 10.55], [-3.07, 1.77, 11.66], [-1.53, 0.88, 14.01], [-3.05, 1.77, 16.4], [-3.06, 0.02, 17.51], [-1.51, 0.86, 18.67], [-4.61, -0.9, 6.99], [-3.07, 3.53, 9.44], [-4.6, 2.65, 10.55], [-4.6, -0.89, 11.66], [-3.06, 3.54, 14.01], [-4.6, -0.89, 16.4], [-4.59, 2.67, 17.51], [-3.08, 3.56, 18.63], [-0.01, 1.76, 6.99], [-6.13, -1.77, 9.44], [-0.0, 5.31, 10.55], [-0.0, 1.77, 11.66], [-6.13, -1.77, 14.01], [-7.66, -0.9, 16.38], [-7.66, 2.64, 17.45], [-6.14, -1.79, 18.67], [-1.54, 4.41, 6.99], [-0.0, 3.53, 9.44], [-1.54, 2.65, 10.55], [-1.54, 4.42, 11.66], [0.0, 3.54, 14.01], [-1.54, 4.43, 16.38], [-1.54, 2.64, 17.49], [0.0, 3.51, 18.54], [-7.59, 2.08, 31.21], [-7.59, -0.58, 31.52], [-7.59, -0.58, 28.83], [-7.59, 2.08, 28.75], [-7.59, 2.08, 26.21], [-7.59, -0.57, 26.21], [-7.59, -0.6, 23.42], [-7.59, 2.06, 23.66], [-7.58, 2.08, 21.16], [-7.6, -0.62, 20.62], [-5.04, -0.58, 31.21], [-5.04, 2.08, 31.52], [-5.03, 2.08, 28.83], [-5.03, -0.58, 28.75], [-5.03, -0.57, 26.21], [-5.03, 2.08, 26.21], [-5.04, 2.1, 23.45], [-5.03, -0.56, 23.68], [-5.03, -0.58, 21.2], [-5.03, 2.08, 20.81], [-2.48, 2.08, 31.21], [-2.48, -0.58, 31.52], [-2.48, -0.58, 28.83], [-2.48, 2.08, 28.75], [-2.48, 2.08, 26.21], [-2.48, -0.57, 26.21], [-2.47, -0.56, 23.44], [-2.48, 2.09, 23.68], [-2.49, 2.08, 21.2], [-2.48, -0.56, 20.79]], "largest_force_eV_per_A": 0.02}, "run_times": ["structure search with the learned potential PET-MAD and D3 (70 atoms): 94 s on 16 vCPUs (AMD EPYC).", "r²SCAN+rVV10 relaxation of a slab in our DFT code, 5 runs (30 to 70 atoms): 33 to 103 s each on 16 vCPUs (AMD EPYC, Intel Xeon).", "r²SCAN+rVV10 single point of a slab in our DFT code, 5 runs (30 to 70 atoms): 18 to 81 s each on 16 vCPUs (AMD EPYC)."]}